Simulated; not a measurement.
{"formula": "CsKCaF4", "space_group": "I4mm", "property": "spin–orbit splittings at the band edges", "method": {"name": "r²SCAN with spin–orbit coupling", "program": "dft", "known_error": "In our tests on 11 semiconductors with no atom heavier than tellurium, r²SCAN's split-off energies were typically 5% under the measured ones (in Carrier and Wei, arXiv:cond-mat/0403409), while its gaps are usually too narrow, and its spin splittings have had only one test against measurement (Sakano et al., arXiv:1205.3005)."}, "notes": ["The bands, and so the gap, were made self-consistent with spin–orbit coupling, with no atom moved.", "Coordinates of k are in the reciprocal axes of the conventional cell.", "The remaining notes are on the crystal's structure and ground state.", "The gap of a halide in r²SCAN is typically 25 to 35% too narrow, by our tests."], "structure": {"cell": {"a": 4.435, "c": 14.204}, "sites": [["Cs", "2a", 0, 0, 0], ["K", "2a", 0, 0, 0.2931], ["Ca", "2a", 0, 0, 0.6509], ["F", "2a", 0, 0, 0.49], ["F", "2a", 0, 0, 0.8061], ["F", "4b", 0, 0.5, 0.1592]], "relaxed_in": "r²SCAN", "starting_structure": "a calculated one from the Alexandria database"}, "values": {"r²SCAN_gap_without_the_coupling_eV": 6.83, "r²SCAN_gap_with_the_coupling_eV": 6.81, "valence_top_at": "near k = (0.21, 0, 0.04)", "conduction_bottom_at": "Γ", "valence_spin_splitting_meV": 28, "conduction_spin_splitting_meV": 0, "conduction_spin_splitting_coefficient_α_eV_Å": "under 0.05"}, "ground_state": {"method": "r²SCAN", "program": "dft", "energy_above_hull_meV_per_atom": 46, "magnetic_order": "none"}, "notes_on_the_results": {"notes": ["Without the coupling, neither edge is a threefold level that lies clear of the other bands, so no split-off energy is given.", "Spins at the valence edge: the band's two branches lie 28 meV apart. The edge is a valley away from the k-points at which time reversal makes them meet, so it has no linear coefficient.", "Spins at the conduction edge: the band's two branches lie within 1 meV of each other. Near Γ they have no splitting that is linear in k, or one with a coefficient under 0.05 eV Å. The fit gives about 0.024, which is too small to be resolved here."]}, "run_times": {"this_property": ["r²SCAN+SOC single point with band energies (7 atoms, 75 k-points, with a search for the band edges over many further k-points): 21 s on 16 vCPUs (Intel Xeon)."]}}